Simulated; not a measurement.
{"fragment": "CH2C(C)CC(CH)CH", "formula": "C7H4", "face": "Ru(10-15)", "about": "Part of a network of reactions for the thermal atomic layer deposition of Ru on itself. The slab was cut from the crystal at rev-vdW-DF2's lattice (a = 2.711, c = 4.276 Å), and is 7.2 Å thick, with its lowest 50% of atoms held. It has narrow (0001) terraces, between steps of both close-packed sorts. In rev-vdW-DF2's tests of this slab with Cl, CO and an adatom, a finer k-mesh than the energies' moved an energy of adsorption by up to 0.01 eV (0.6%), a wider cell (where the site was the same) by 0.01 eV (0.6%), and more held layers by 0.13 eV (7.0%), where the percentages are of those energies' mean size.", "method": "Plane-wave PAW DFT. rev-vdW-DF2 made the structures and vibrations, from starts that learned potentials proposed, and r²SCAN+rVV10, optB88-vdW and RPBE are single points on those structures. optB88-vdW is close kin to rev-vdW-DF2, so their agreement shows little, and RPBE has no dispersion, so it binds large fragments too weakly. A star marks what is adsorbed. Each fragment is alone in its cell on a clean face, where a film that grows is crowded and rough. Energies are electronic, with no zero-point energy unless they say so. The slab is Ru80, with its lowest 40 atoms held, in a cell of 1.35 nm² by 22.5 Å, with a dipole correction. Its k-mesh is 2×2 shifted for structures and 3×3 for energies, which are extrapolated from a Gaussian smearing of 0.2 eV. Each energy had a search for lower electronic states. rev-vdW-DF2's also tested for a magnet, and the other methods have spin only where it found one. Free molecules and solids were relaxed in rev-vdW-DF2 too, in cells and meshes of their own, and each method has one cutoff for them and the slab. Atoms count as bonded within 1.22 times the sum of their covalent radii plus 0.1 Å, and hollows of different stacking aren't told apart. Wavenumbers are with the slab held still, so by the reduced mass the stretch of a bond to one of its atoms is too low, by up to about half where that atom is much the lighter.", "search": "The learned potential PET-MAD relaxed 112 starts, which were made by docking it at random sites. It then tried 96 changes to the lowest. Another learned potential relaxed 144 more starts. DFT relaxed 3 of the proposed structures.", "known_errors": ["Against 9 binding energies of H, O and small molecules on Ru, Rh and Ir, derived from measurements, the mean absolute error was 0.33 eV (29% of the mean size) in rev-vdW-DF2, 0.49 (43%) in r²SCAN+rVV10, 0.33 (29%) in optB88-vdW and 0.29 (25%) in RPBE. In rev-vdW-DF2, all of them were too strong. RPBE's error is mostly that of NH₃ and two alkanes, which it binds too weakly or not at all. In rev-vdW-DF2, 7 differences between them of over 0.2 eV (0.61 on average) were 25% off, and 100% had the right sign. So rev-vdW-DF2 missed our pass mark (0.2 eV and 25%, with differences under 50% off and 85% right in sign). Trends between faces are barely tested. No measured case had a halogen, a precursor or a large ligand, or was on Mo or a compound.", "A random 75 early fragments were searched again, about three times as hard and from another seed. In rev-vdW-DF2 that found a state over 0.1 eV lower (3% of a mean formation energy) in 6 of them, by at most 0.8 eV. The larger ones among them had had about 50 to 65 starts on PET-MAD, where later ones have 112."], "first_starts_that_became_something_else_on_PET-MAD": {"cyclo[C(CH)CC(CH2)CCH]*": 6, "cyclo[C(CC(CH)2)CCH2]*": 4, "CH2CCCC(CH)CH*": 3, "cyclo[C(CC(C)(CH2))CHCH]*": 3, "others": 12}, "formation_energy_eV": {"reaction": "7 CH4(g) → CH2C(C)CC(CH)CH* + 12 H2(g)", "rev-vdW-DF2": 7.07, "r²SCAN+rVV10": 7.91, "optB88-vdW": 7.35, "RPBE": 9.86, "range": "2.79 eV, 35% of their mean size (0.84 eV without RPBE)", "signs": "agree"}, "in_rev-vdW-DF2": {"bonded": "C to 3 Ru; C to 2 Ru (×4); C to 1 Ru (×2)", "bonds_to_the_slab_Å": {"C1–Ru(s)": [1.98, 2.09, 2.1], "C2–Ru(s)": [2.48, 2.49], "C3–Ru(s)": [2.13], "C6–Ru(s)": [2.02, 2.23], "C7–Ru(s)": [2.27], "C8–Ru(s)": [2.04, 2.18], "C10–Ru(s)": [2.12, 2.17]}, "own_bonds_Å": {"C1–C2": 1.44, "C2–C3": 1.45, "C2–C6": 1.5, "C6–C7": 1.44, "C7–C8": 1.49, "C7–C10": 1.51}, "bader_charge_e": -1.58, "bader_charges_e": {"C1": -0.49, "C2": -0.05, "C3": -0.17, "C6": -0.29, "C7": -0.06, "C8": -0.34, "C10": -0.34}, "work_function_eV": {"clean": 4.87, "with_it": 4.62}, "d_band_centre_of_the_bonded_atoms_when_clean_eV": -1.46, "largest_move_of_a_slab_atom_Å": 0.25, "wavenumbers_cm-1": "155 252 266 282 354 372 393 415 449 466 505 542 572 593 621 638 655 683 838 886 903 964 1015 1034 1097 1156 1233 1261 1386 2907 2972 2974 3055", "poses_and_their_eV_above_it_on_the_structures_mesh": [["C to 3 Ru; C to 2 Ru (×4); C to 1 Ru (×2)", 0.0], ["C to 4 Ru; C to 2 Ru (×4); C to 1 Ru (×2)", 0.11], ["C to 4 Ru; C to 1 Ru (×3); C to 2 Ru (×2); C to 3 Ru", 0.3]], "structure_Å": "C1 0.00 0.00 0.31; C2 1.28 -0.34 0.88; C3 2.12 0.57 1.63; H4 1.64 1.51 1.93; H5 2.76 0.12 2.40; C6 1.80 -1.73 0.62; C7 1.06 -2.96 0.72; C8 -0.42 -2.85 0.89; H9 -0.84 -2.92 1.90; C10 1.77 -4.28 0.61; H11 1.43 -5.01 1.37; Ru(s) 1.01 0.35 -1.48; Ru(s) -1.32 1.34 -0.62; Ru(s) -1.15 -1.37 -0.54; Ru(s) 3.36 0.63 -0.10; Ru(s) 1.27 -2.35 -1.46; Ru(s) 3.64 -2.06 -0.15; Ru(s) -0.86 -3.96 -0.75; Ru(s) 1.53 -5.07 -1.39; Ru(s) 3.72 -4.75 -0.09"}, "run_times": ["a search for a fragment's poses with the learned potential PET-MAD (91 atoms): 583 s on 16 vCPUs (Intel Xeon).", "relaxations with a learned potential, and not DFT (91 atoms): 28 s on one shared H100.", "rev-vdW-DF2 relaxation of a slab, 4 runs (80 to 91 atoms): 45 to 418 s each on 16 vCPUs (AMD EPYC, Intel Xeon).", "rev-vdW-DF2 single point on a slab, with a search for lower electronic states, 3 runs (80 to 91 atoms): 29 to 431 s each on 16 vCPUs (AMD EPYC).", "r²SCAN+rVV10 single point on a slab, with a search for lower electronic states, 2 runs (80 to 91 atoms): 156 to 196 s each on 16 vCPUs (AMD EPYC).", "optB88-vdW single point on a slab, with a search for lower electronic states, 2 runs (80 to 91 atoms): 54 to 82 s each on 16 vCPUs (AMD EPYC).", "RPBE single point on a slab, with a search for lower electronic states, 2 runs (80 to 91 atoms): 37 to 54 s each on 16 vCPUs (AMD EPYC).", "rev-vdW-DF2 force constants of an adsorbate by finite differences in the DFT code, 2 runs (91 atoms): 836 to 1,676 s each on 16 vCPUs (AMD EPYC, Intel Xeon)."]}